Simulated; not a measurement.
{"material": "amorphous SiO₂/largely crystalline HfO₂ with an oxide layer of 75% Ta and 25% Pr", "family": "dipole layers between amorphous silica and largely crystalline hafnia", "design": {"dopant": "Pr", "codopant": "Ta", "share": 75}, "added_cations_1e14_per_cm2": {"Pr": 1.81, "Ta": 5.44}, "method": "Learned potentials made this structure. NEP89 quenched the two films, and PET-MAD relaxed them, and then, with every mass set to 25 u, melted the middle of the stack at 5000 K, held it at 3200 K for 4.5 ps, cooled it to 1400 K in 9 ps and then to 100 K, and relaxed it. r²SCAN in our DFT code at 500 eV (PAW, Γ point, dipole correction) then relaxed it for up to 12 steps, towards 0.12 eV/Å. Atoms tagged 0 stayed where the potentials put them, and those tagged 2 moved as one body. The undoped stacks' and crystalline oxides' values were calculated beforehand in our DFT code, with the same PAW files. A threshold shift is the vacuum step of a blank, which is the same stack with a layer of HfO₂, less this stack's. The learned potential is poor for open 4f shells, so it melted La in place of Pr, and only the DFT relaxation tells the two apart. There Pr is trivalent, with its 4f electrons held in the core, so their levels are left out of the gap.", "check_against_measurements": "This method missed its check: for six elements, differences between mean shifts were 0.32 V off, where 0.25 was allowed and predicting no change gives 0.44. That supports a large change's direction, and not its size. The other quantities are unchecked. No measured shift was compared for Pr.", "limits": "There is no silicon channel, gate metal or fixed charge, and the layer was put at the interface by hand. The potentials have no explicit long-range electrostatics. PET-MAD's energies favour large dipoles more than r²SCAN's do, so it probably exaggerates differences between layers. The slab's free faces can set its gap. The melt's height is fixed by an assumed volume for each oxide, which the added thickness mostly repeats.", "note": "This is one small glass. Its step scatters from glass to glass by 0.6 to 1.2 V, depending on the layer, so only the mean of many is a prediction. A state's shares are as our DFT code divides it among the atoms, and another division would give other shares.", "caution": "Some of these results are doubtful; see the notes after them.", "zero_of_the_shifts": "The blank only adds HfO₂ to HfO₂, which should shift nothing, yet its vacuum step lies 0.26 ± 0.05 V from that of the stack with no layer, for an unknown cause. So the zero of these shifts is unsure by about that much, and those from the blank were mostly more negative than the measured ones. This layer's mean shift is negative from the blank and positive from the stack with no layer, so the calculation doesn't show which way it moves a threshold.", "threshold_shift_of_all_cells_V": {"mean": -0.26, "standard_error": 0.074, "cells": 127, "mean_from_the_stack_with_no_layer": 0.009}, "r2SCAN": {"vacuum_step_hafnia_less_silica_eV": -1.25, "slab_gap_eV": 3.687, "highest_filled_state_shares": {"Si": 0.0, "O": 0.95, "Hf": 0.04, "Pr": 0.0, "Ta": 0.01}, "lowest_empty_state_shares": {"Si": 0.0, "O": 0.36, "Hf": 0.07, "Pr": 0.0, "Ta": 0.57}, "threshold_shift_V": -0.376, "largest_force_left_eV_per_angstrom": 1.325, "dopants": {"Pr": {"effective_coordination_number": 5.33, "oxygen_bond_angstrom": 2.397, "share_of_its_oxygens_on_Si": 0.42, "share_of_its_oxygens_on_Hf": 0.5}, "Ta": {"effective_coordination_number": 4.73, "oxygen_bond_angstrom": 1.914, "share_of_its_oxygens_on_Si": 0.17, "share_of_its_oxygens_on_Hf": 0.58}}, "Si_O_Si_bridges": 44, "oxygens_on_one_Si": 8, "O_O_bonds": 0}, "structure_from_the_learned_potentials": {"cell_angstrom": [10.5, 10.5, 30.0], "elements": "Si Si O O Si O O Si O Si Si Si O O O O Si Si O O O O Si O O O O O Si O Si O O O O O Si O Si O Si O O O O O O O O O Si O Si Si Si Si O Si O O O O O Si Si O O O O O O Si O O O O O O Hf O O O O O Hf O O Hf O Hf O O Hf O O O Hf Hf O Hf Hf O O Hf O O O O Hf Hf O Hf Hf Hf O O O O Hf O O O O O O O Hf O Hf Hf O O Hf O O O O Hf Hf Hf O Hf O O O Pr O O Ta O O Ta O O O Pr O O O O Ta Ta O O O Ta O O O Ta", "tags": "10011110111001011101001010100101101010011100011111101000111000010011101011221221211222222111112112122221121222212121111222111111212221212121112211111111111111111111111111", "positions_angstrom": [[1.505, 0.012, 14.029], [10.06, 7.42, 6.435], [2.42, 7.739, 7.574], [3.747, 7.865, 9.827], [9.656, 1.11, 12.648], [0.901, 3.458, 9.726], [6.745, 4.39, 10.759], [6.4, 3.985, 6.982], [6.722, 0.312, 11.126], [2.944, 1.66, 12.038], [7.212, 0.476, 14.274], [7.18, 6.887, 6.129], [9.618, 8.591, 7.487], [4.518, 1.467, 11.683], [2.889, 2.609, 8.498], [0.969, 9.371, 10.145], [10.295, 3.704, 10.87], [7.734, 3.732, 9.671], [6.654, 5.325, 6.039], [0.213, 4.966, 11.852], [2.307, 5.9, 5.778], [6.117, 7.909, 5.399], [6.791, 5.608, 11.826], [0.992, 3.598, 6.972], [4.17, 4.324, 10.082], [8.722, 7.001, 5.57], [10.41, 7.555, 11.64], [6.251, 1.048, 8.546], [8.091, 9.01, 7.852], [6.456, 4.881, 13.249], [3.432, 8.661, 8.424], [2.12, 1.023, 10.752], [2.781, 0.746, 13.38], [0.709, 1.144, 8.419], [8.188, 1.247, 13.246], [4.889, 4.062, 7.551], [9.854, 6.264, 12.425], [2.571, 5.163, 8.252], [4.986, 8.916, 6.024], [3.481, 7.012, 12.339], [1.641, 0.191, 9.45], [9.696, 10.249, 11.758], [0.806, 8.001, 5.531], [0.138, 6.085, 7.196], [6.625, 2.439, 6.401], [6.542, 9.685, 19.884], [8.041, 2.126, 9.812], [8.294, 6.168, 12.104], [9.973, 2.427, 11.764], [9.138, 4.401, 10.032], [4.46, 7.751, 11.327], [2.778, 10.134, 8.417], [0.355, 9.111, 11.64], [1.266, 2.675, 8.307], [3.678, 4.028, 8.618], [6.469, 0.862, 6.921], [5.856, 6.845, 11.342], [5.405, 0.169, 12.02], [5.855, 0.044, 13.553], [7.447, 4.266, 8.181], [7.717, 10.283, 6.865], [4.834, 8.659, 7.63], [3.55, 8.438, 5.337], [7.31, 0.665, 9.701], [1.484, 5.181, 7.027], [7.299, 7.582, 7.615], [2.481, 3.138, 12.333], [8.057, 9.76, 9.293], [0.016, 9.371, 17.86], [5.354, 0.035, 5.996], [4.681, 9.295, 11.672], [2.321, 7.546, 5.959], [4.368, 0.295, 18.577], [9.493, 1.75, 16.752], [3.568, 4.403, 24.612], [6.013, 7.897, 24.66], [5.264, 5.783, 19.788], [6.333, 6.145, 22.848], [7.45, 0.897, 23.127], [10.237, 6.249, 14.013], [3.612, 6.142, 22.651], [2.627, 9.052, 18.507], [2.197, 7.918, 20.882], [8.866, 9.645, 22.651], [7.45, 4.396, 23.134], [8.82, 7.897, 24.608], [3.566, 0.898, 24.603], [2.201, 7.894, 23.129], [6.008, 0.893, 24.652], [1.269, 4.484, 18.356], [7.847, 9.773, 15.108], [3.064, 3.245, 18.651], [8.538, 9.588, 20.443], [2.523, 6.215, 18.777], [8.814, 0.899, 24.604], [1.723, 1.098, 17.963], [1.013, 7.85, 19.031], [10.114, 6.145, 24.237], [4.806, 0.87, 20.932], [2.201, 4.396, 23.134], [4.866, 9.643, 24.231], [6.332, 2.647, 22.845], [1.086, 9.646, 22.849], [6.355, 4.366, 18.818], [2.623, 4.407, 21.005], [6.012, 4.392, 24.663], [2.458, 4.492, 16.57], [8.86, 2.65, 22.651], [4.863, 6.144, 24.239], [2.198, 0.897, 23.132], [3.611, 2.653, 22.653], [9.004, 6.257, 20.472], [7.453, 7.895, 23.133], [3.523, 2.54, 20.564], [1.082, 6.144, 22.842], [7.708, 1.063, 20.982], [7.33, 0.392, 17.637], [7.635, 7.723, 21.082], [9.092, 2.621, 20.502], [8.818, 4.403, 24.609], [3.614, 9.643, 22.647], [1.081, 2.646, 22.842], [2.312, 0.889, 20.95], [5.124, 4.923, 17.254], [1.102, 7.212, 16.756], [0.108, 5.95, 19.299], [7.542, 8.853, 16.882], [7.474, 4.107, 16.295], [10.113, 9.644, 24.238], [3.497, 6.279, 20.555], [0.763, 7.893, 24.659], [0.757, 0.897, 24.661], [4.863, 2.646, 24.238], [5.444, 3.106, 20.116], [0.761, 4.393, 24.659], [8.195, 4.387, 20.979], [3.57, 7.896, 24.602], [3.6, 9.816, 20.367], [10.112, 2.646, 24.236], [6.331, 7.636, 19.446], [3.668, 1.555, 16.235], [6.125, 1.122, 19.399], [6.337, 9.644, 22.84], [8.86, 6.147, 22.651], [10.084, 8.163, 20.454], [3.758, 6.959, 16.639], [9.821, 0.644, 19.787], [7.845, 2.746, 18.878], [10.215, 6.327, 15.936], [1.23, 9.244, 13.01], [5.904, 7.943, 17.524], [6.078, 4.838, 15.095], [4.091, 9.144, 16.065], [0.17, 3.148, 19.399], [5.748, 2.539, 17.664], [2.674, 5.144, 11.434], [8.254, 8.494, 18.691], [5.536, 6.543, 15.183], [4.642, 8.057, 20.487], [6.828, 1.718, 15.257], [3.147, 10.376, 16.982], [7.637, 2.204, 16.854], [0.214, 0.998, 13.855], [7.651, 5.964, 19.005], [1.684, 10.187, 15.591], [3.911, 3.313, 16.836], [10.333, 4.735, 16.849], [4.59, 3.755, 15.017], [8.66, 7.229, 16.269], [10.49, 0.684, 18.01]]}, "structure_after_r2SCAN": {"cell_angstrom": [10.5, 10.5, 30.0], "elements": "Si Si O O Si O O Si O Si Si Si O O O O Si Si O O O O Si O O O O O Si O Si O O O O O Si O Si O Si O O O O O O O O O Si O Si Si Si Si O Si O O O O O Si Si O O O O O O Si O O O O O O Hf O O O O O Hf O O Hf O Hf O O Hf O O O Hf Hf O Hf Hf O O Hf O O O O Hf Hf O Hf Hf Hf O O O O Hf O O O O O O O Hf O Hf Hf O O Hf O O O O Hf Hf Hf O Hf O O O Pr O O Ta O O Ta O O O Pr O O O O Ta Ta O O O Ta O O O Ta", "tags": "10011110111001011101001010100101101010011100011111101000111000010011101011221221211222222111112112122221121222212121111222111111212221212121112211111111111111111111111111", "positions_angstrom": [[1.494, 0.048, 13.904], [10.06, 7.42, 6.435], [2.42, 7.739, 7.574], [3.677, 7.934, 9.85], [9.618, 1.209, 12.657], [0.866, 3.511, 9.708], [6.7, 4.44, 10.793], [6.4, 3.985, 6.982], [6.639, 0.273, 11.093], [2.873, 1.782, 11.924], [7.021, 0.991, 14.216], [7.18, 6.887, 6.129], [9.618, 8.591, 7.487], [4.427, 1.543, 11.501], [2.889, 2.609, 8.498], [0.894, 9.396, 10.082], [10.278, 3.778, 10.887], [7.689, 3.764, 9.706], [6.654, 5.325, 6.039], [0.122, 5.088, 11.874], [2.307, 5.9, 5.778], [6.117, 7.909, 5.399], [6.658, 5.74, 11.778], [0.992, 3.598, 6.972], [4.16, 4.362, 10.074], [8.722, 7.001, 5.57], [10.279, 7.648, 11.558], [6.251, 1.048, 8.546], [8.091, 9.01, 7.852], [6.18, 5.288, 13.263], [3.432, 8.661, 8.424], [2.028, 1.059, 10.714], [2.713, 0.87, 13.274], [0.709, 1.144, 8.419], [8.147, 1.483, 13.18], [4.889, 4.062, 7.551], [9.705, 6.391, 12.385], [2.571, 5.163, 8.252], [4.986, 8.916, 6.024], [3.436, 7.02, 12.305], [1.621, 0.191, 9.423], [9.631, 10.363, 11.735], [0.806, 8.001, 5.531], [0.138, 6.085, 7.196], [6.625, 2.439, 6.401], [5.862, 10.278, 19.722], [7.978, 2.152, 9.873], [8.171, 6.248, 12.008], [10.02, 2.503, 11.792], [9.102, 4.428, 10.042], [4.395, 7.835, 11.338], [2.778, 10.134, 8.417], [0.256, 9.191, 11.569], [1.266, 2.675, 8.307], [3.678, 4.028, 8.618], [6.469, 0.862, 6.921], [5.802, 6.986, 11.194], [5.3, 0.273, 11.963], [5.736, 0.37, 13.489], [7.447, 4.266, 8.181], [7.717, 10.283, 6.865], [4.834, 8.659, 7.63], [3.55, 8.438, 5.337], [7.293, 0.672, 9.714], [1.484, 5.181, 7.027], [7.299, 7.582, 7.615], [2.408, 3.261, 12.204], [8.062, 9.778, 9.291], [-0.445, 10.146, 17.929], [5.354, 0.035, 5.996], [4.575, 9.365, 11.766], [2.321, 7.546, 5.959], [3.686, 1.1, 18.558], [8.871, 2.329, 16.735], [2.937, 5.003, 24.426], [5.382, 8.497, 24.473], [4.629, 6.336, 19.672], [5.702, 6.745, 22.661], [6.819, 1.497, 22.941], [9.882, 6.568, 13.988], [2.981, 6.742, 22.465], [2.22, 9.588, 18.263], [1.564, 8.527, 20.679], [8.236, 10.245, 22.464], [6.82, 4.996, 22.947], [8.19, 8.497, 24.422], [2.936, 1.498, 24.416], [1.57, 8.494, 22.943], [5.377, 1.493, 24.466], [0.661, 5.088, 18.17], [7.556, 10.394, 15.237], [2.444, 3.885, 18.444], [7.937, 10.187, 20.174], [1.96, 6.844, 18.506], [8.184, 1.499, 24.418], [1.268, 1.696, 17.562], [0.44, 8.502, 18.835], [9.484, 6.745, 24.05], [4.226, 1.49, 20.854], [1.571, 4.996, 22.947], [4.235, 10.243, 24.045], [5.701, 3.247, 22.659], [0.456, 10.246, 22.663], [5.702, 5.007, 18.581], [1.976, 4.987, 20.807], [5.381, 4.992, 24.477], [1.713, 5.006, 16.353], [8.229, 3.25, 22.465], [4.233, 6.744, 24.053], [1.567, 1.497, 22.946], [2.98, 3.253, 22.467], [8.427, 6.844, 20.32], [6.822, 8.495, 22.947], [2.913, 3.116, 20.349], [0.452, 6.744, 22.656], [7.083, 1.68, 20.784], [6.517, 1.077, 17.472], [7.073, 8.349, 20.902], [8.476, 3.181, 20.326], [8.188, 5.003, 24.423], [2.984, 10.243, 22.461], [0.45, 3.246, 22.656], [1.707, 1.455, 20.752], [4.39, 5.566, 17.046], [0.249, 7.815, 16.687], [-0.407, 6.492, 19.256], [6.605, 9.41, 16.672], [6.804, 4.76, 16.277], [9.483, 10.244, 24.052], [2.84, 6.859, 20.353], [0.132, 8.493, 24.473], [0.126, 1.497, 24.474], [4.232, 3.246, 24.052], [4.81, 3.715, 19.91], [0.131, 4.993, 24.473], [7.664, 4.972, 20.83], [2.94, 8.496, 24.415], [3.086, 10.416, 20.286], [9.482, 3.246, 24.05], [5.679, 8.188, 19.382], [3.201, 2.144, 15.962], [5.525, 1.78, 19.279], [5.706, 10.244, 22.653], [8.23, 6.747, 22.464], [9.426, 8.759, 20.173], [3.127, 7.731, 16.433], [9.269, 1.265, 19.773], [7.213, 3.385, 18.73], [9.411, 6.872, 15.841], [1.206, 9.294, 12.888], [5.174, 8.21, 17.518], [5.487, 5.511, 15.015], [4.32, 10.022, 16.278], [-0.386, 3.538, 19.096], [5.1, 3.201, 17.467], [2.544, 5.267, 11.261], [7.533, 9.193, 18.356], [4.965, 7.238, 15.023], [4.025, 8.603, 20.455], [6.568, 2.369, 14.959], [2.924, 11.018, 16.889], [7.007, 2.769, 16.713], [0.157, 0.98, 13.865], [7.055, 6.554, 18.904], [1.846, 10.088, 15.409], [3.26, 3.941, 16.608], [9.593, 5.328, 16.815], [3.997, 4.428, 14.816], [7.785, 7.715, 16.028], [10.044, 1.49, 17.984]]}, "notes_on_the_results": {"known_limit": "Where our DFT code holds a lanthanide's 4f shell in the core, it uses pslibrary's PAW files with an added f projector. That projector was set by agreement with VASP, so a repeat in VASP isn't wholly independent. "}, "run_times": ["melt and quench of 2 cells with the learned potential PET-MAD, 64 runs (170 atoms): 3,091 to 5,997 s each on 4 vCPUs (AMD EPYC, Intel Xeon).", "r²SCAN relaxation in our DFT code, 128 runs (170 atoms): 136 to 836 s each on 16 vCPUs (AMD EPYC, Intel Xeon).", "HSE06 single point in our DFT code, 4 runs (170 atoms): 491 to 578 s each on 16 vCPUs (AMD EPYC)."]}